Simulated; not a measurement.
{"formula": "MnMoO4", "space_group": "C2/m", "property": "dielectric response", "method": {"name": "r²SCAN+U (U = 1.7 eV on Mn and 2.7 eV on Mo) finite displacements for the vibrations and the Born charges, by forces and Berry phases, and HSE06 perturbation theory for the electronic permittivity, at 0 K, in its magnetic order", "program": "dft", "known_error": "In our tests of this method on magnetic insulators in which HSE06 gave a value, most of them with a U, the electronic permittivity was typically 5% from the measured one (12 crystals, whose mean errors reached 10%), and the static one typically 7% (15, many measured at room temperature, whose mean errors reached 21%)."}, "notes": ["Perturbation theory here doesn't take r²SCAN with spin, so the electronic permittivity is HSE06's, on the same structure.", "The indices and the reflectance, at normal incidence, hold well below the gap and above the vibrations, and the polarisability is by Clausius and Mossotti's relation. A single permittivity is a mean over directions, and the single index and the reflectance follow from the mean electronic permittivity. The principal indices are listed lowest first, and the birefringence is their spread.", "Tensors have x along a and y in the plane of a and b, and a Born tensor is that of the atom at its site's listed position, with a row for each direction of the field. An element's sites are numbered in the structure's order.", "The listed frequencies are harmonic, at Γ and transverse, with each degenerate set given once. Stability away from Γ wasn't calculated.", "The remaining notes are on the crystal's structure and ground state.", "A real form can lie above another if it is made at high pressure or temperature. DFT can also misrank two forms, as r²SCAN puts rutile above anatase, and hcp Co above bcc.", "In our tests on oxides of divalent Mn or Ni, the gap in r²SCAN with a U was mostly too narrow, by up to 1.8 eV.", "r²SCAN+U can choose the wrong magnetic order, or give one to a crystal that really has none."], "caution": "Some of these results are doubtful; see the notes after them.", "values": {"static_permittivity": 8.46, "electronic_permittivity": 3.65, "ionic_permittivity": 4.81, "refractive_index": 1.91, "principal_refractive_indices": [1.88, 1.883, 1.967], "birefringence": 0.087, "reflectance_below_the_gap": 0.098, "electronic_polarisability_Å3_per_formula_unit": 9.66, "static_permittivity_tensor": [[8.58, 0, -0.29], [0, 8.48, 0], [-0.29, 0, 8.32]], "electronic_permittivity_tensor": [[3.74, 0, -0.16], [0, 3.55, 0], [-0.16, 0, 3.66]], "born_charges_e": [{"site": "Mn1", "mean": 2.9, "tensor": [[2.77, 0, -0.18], [0, 2.98, 0], [0.01, 0, 2.95]]}, {"site": "Mn2", "mean": 2.9, "tensor": [[3.18, 0, -0.11], [0, 2.79, 0], [-0.21, 0, 2.73]]}, {"site": "Mo1", "mean": 4.07, "tensor": [[4.43, 0, -0.33], [0, 3.87, 0], [-0.19, 0, 3.91]]}, {"site": "Mo2", "mean": 4.08, "tensor": [[4.03, 0, 0.04], [0, 3.87, 0], [-0.2, 0, 4.35]]}, {"site": "O1", "mean": -2.23, "tensor": [[-3.05, 0, 1.02], [0, -1.51, 0], [1.09, 0, -2.12]]}, {"site": "O2", "mean": -1.7, "tensor": [[-0.89, 0, -0.27], [0, -0.88, 0], [-0.26, 0, -3.33]]}, {"site": "O3", "mean": -1.95, "tensor": [[-1.74, 0.81, 0.9], [0.7, -1.63, -0.68], [0.59, -0.64, -2.49]]}, {"site": "O4", "mean": -1.54, "tensor": [[-1.47, -1.2, -0.33], [-0.95, -2.31, -0.49], [-0.28, -0.45, -0.83]]}, {"site": "O5", "mean": -1.52, "tensor": [[-2.02, -1.04, -0.66], [-1.11, -1.63, -0.51], [-0.44, -0.32, -0.92]]}], "infrared_active_frequencies_cm-1": [65, 71, 102, 121, 152, 153, 153, 171, 190, 213, 216, 237, 244, 253, 274, 275, 283, 290, 300, 336, 338, 339, 359, 381, 388, 707, 786, 789, 860, 911, 914, 928, 946], "permittivity_that_each_adds": [0.05, 0.0, 0.06, 0.04, 0.02, 0.71, 0.31, 0.29, 0.17, 0.25, 0.23, 0.7, 0.2, 0.18, 0.01, 0.05, 0.02, 0.0, 0.03, 0.12, 0.01, 0.02, 0.03, 0.19, 0.23, 0.35, 0.08, 0.08, 0.11, 0.12, 0.03, 0.11, 0.03], "other_optical_frequencies_cm-1": [20, 46, 68, 73, 87, 98, 100, 125, 133, 153, 155, 156, 211, 230, 231, 244, 245, 263, 279, 295, 322, 326, 334, 344, 351, 359, 366, 397, 736, 745, 819, 850, 883, 884, 935, 951], "highest_polar_longitudinal_frequency_cm-1": 992}, "measured": ["Measured: highest zone-centre phonon 944 cm⁻¹ (powder, Raman spectroscopy).", "Measured: refractive index 2.11 (mean index, strongly birefringent).", "Measured: static permittivity 9.32 (polycrystal, 97% dense, microwave dielectric measurement).", "Measured: static permittivity 8.5 (ceramic, microwave frequency)."], "structure": {"cell": {"a": 10.531, "b": 9.528, "c": 7.174, "beta": 106.48}, "sites": [["Mn", "4g", 0, 0.1835, 0], ["Mn", "4i", 0.2058, 0, 0.3628], ["Mo", "4h", 0, 0.2501, 0.5], ["Mo", "4i", 0.2696, 0, 0.9057], ["O", "4i", 0.1424, 0, 0.0367], ["O", "4i", 0.1995, 0, 0.652], ["O", "8j", 0.0419, 0.1531, 0.3094], ["O", "8j", 0.1361, 0.348, 0.03], ["O", "8j", 0.1378, 0.3539, 0.6073]], "relaxed_in": "r²SCAN+U (U = 1.7 eV on Mn and 2.7 eV on Mo)", "starting_structure": "a measured one from the Crystallography Open Database"}, "ground_state": {"method": "r²SCAN+U", "program": "dft", "energy_above_hull_meV_per_atom": 17, "magnetic_order": "antiferromagnetic"}, "notes_on_the_results": {"notes": ["Of the 4.81 that the ions add to the mean permittivity, 0.71 comes from the vibration at 153 cm⁻¹ (kinetic energy 48% Mn, 41% O and 11% Mo) and 0.70 from that at 237 cm⁻¹ (61% Mn, 28% O and 10% Mo). The polar vibrations' mean frequency, weighted by what each adds and taken over inverse squares, is 214 cm⁻¹. That leaves out those under 102 cm⁻¹, which together add only 0.05.", "The lowest optical vibration's kinetic energy is 66% O, 19% Mn and 15% Mo, and the highest one's 97% O.", "The lowest vibration at Γ, at 20 cm⁻¹, is too near zero to tell whether the crystal would distort.", "The structure's symmetry forbids piezoelectricity.", "For comparison, the crystal was relaxed again and calculated wholly in PBEsol, with a U of 3.9 eV on Mn and 4.38 eV on Mo. Its volume there is 0.3% larger. Its gap on the k-mesh is then 2.76 eV. That gives a mean electronic permittivity of 3.98 and a static one of 9.08, with the lowest vibration at 20 cm⁻¹. That relaxation, and any run in PBEsol with phonons or Berry phases, count in this record's times, but not in its values.", "The remaining notes are on the crystal's structure and ground state.", "The crystal lies 17 meV per atom above another structure of this formula, one from the Materials Project in space group P2/c."]}, "run_times": {"this_property": ["r²SCAN+U finite-difference Γ-point phonons with their ground state (48 atoms, 24 k-points, spin-polarised): 24 min on 16 vCPUs (AMD EPYC).", "r²SCAN+U single point with Berry-phase polarisation, 41 runs (48 atoms, 48 k-points, spin-polarised): 38 s to 3.0 min each on 16 vCPUs, summing to 47 min.", "HSE06 single point (48 atoms, 9 k-points, spin-polarised): 2.5 min on 16 vCPUs (Intel Xeon).", "HSE06 DFPT permittivity and Born charges with their ground state (48 atoms, 9 k-points, further k-points of its own for the field's response, spin-polarised): 30 min on 32 vCPUs (Intel Xeon).", "PBEsol+U single point, 2 runs (48 atoms, spin-polarised): 30 s (18 k-points) and 68 s (60 k-points) on 4 vCPUs.", "PBEsol+U relaxation (48 atoms, 18 k-points, spin-polarised, 4 steps): 5 s on one H100 GPU.", "PBEsol+U single point with band energies, 2 runs (48 atoms, 60 k-points, spin-polarised): 66 s (bands at 21 k-points) and 97 s (bands at 51 k-points) on 16 vCPUs.", "PBEsol+U DFPT Γ-point phonons, permittivity and Born charges with their ground state (48 atoms, 24 k-points, further k-points of its own for the field's response, spin-polarised): 7.3 min on 16 vCPUs (AMD EPYC).", "Together these used 38 vCPU-hours and 5 s of an H100."]}}